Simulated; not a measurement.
{"formula": "NiSiSb", "space_group": "P2_1/c", "property": "band gap", "method": {"name": "HSE06, without phonons or spin–orbit coupling, but for the values that name the coupling", "program": "dft", "known_error": "In our tests HSE06 closed several narrow gaps, of up to 0.3 eV, and an optical one of 0.75 eV. A zero can also be false where the real crystal has a lower symmetry."}, "caution": "The crystal's structure or ground state is in some doubt; see the notes after the results.", "values": {"band_gap_eV": 0.0, "band_gap_with_spin_orbit_eV": 0.0}, "structure": {"cell": {"a": 6.242, "b": 6.098, "c": 6.215, "beta": 119.95}, "sites": [["Ni", "4e", 0.21, 0.0116, -0.0032], ["Si", "4e", 0.1475, 0.1485, 0.3078], ["Sb", "4e", 0.3412, 0.6228, 0.1884]], "relaxed_in": "r²SCAN", "starting_structure": "a guess, made by putting other elements into a known structure and scaling its cell"}, "ground_state": {"method": "r²SCAN", "program": "dft", "energy_above_hull_meV_per_atom": 181, "band_gap_eV": 0.0, "band_gap_with_spin_orbit_eV": 0.0, "magnetic_order": "none"}, "notes_on_the_results": {"notes": ["The valence and conduction bands overlap, by at least 0.55 eV.", "When HSE06 is made self-consistent with spin–orbit coupling, any gap is still under 0.05 eV.", "The remaining notes are on the crystal's structure and ground state.", "Another structure of this formula, one built by analogy with a form of PtSiSb, in space group Pbca, lies 12 meV per atom below the crystal."]}, "run_times": {"this_property": ["HSE06 single point with band energies (12 atoms, 90 k-points, bands at 12 k-points): 53 s on 16 vCPUs (AMD EPYC).", "HSE06+SOC single point with band energies (12 atoms, 90 k-points, bands at 3 k-points): 3.4 min on 32 vCPUs (AMD EPYC).", "Together these used 2.0 vCPU-hours."]}}